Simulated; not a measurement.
{"formula": "CaZrV2O8", "space_group": "I-4m2", "property": "Seebeck coefficient against doping and temperature", "of": {"carriers": "electrons"}, "method": {"name": "Boltzmann equation at a constant relaxation time, on r²SCAN's bands with spin–orbit coupling", "program": "The DFT code and BoltzTraP2 26.3.1", "known_error": "In our only tests with gaps over 1 eV in r²SCAN, on three oxides and TiCoSb, whose gaps reach 2.2 eV, it fell short of all 14 measured coefficients, typically by a third."}, "notes": ["BoltzTraP2 interpolated the bands from 89 k-points that symmetry leaves distinct, and misses further points near the edges by about 1 meV.", "Each mass is that of one parabolic band with as many electrons and the same conductivity or Seebeck coefficient.", "The values without an axis are for grains of all orientations side by side.", "While one sign of carrier conducts, the coefficient depends on how the relaxation time changes with energy, and not on its length. The second set of values has scattering in proportion to the density of states, which in doped crystals missed measurements by more, nearly always falling short, and sometimes had the wrong sign.", "The highest power factor is sought among the dopings of 10¹⁷ to 10²¹ per cm³ that give the coefficient the carriers' own sign, and leave the Fermi level within 0.5 eV of the gap.", "Doping only moves the Fermi level in the static crystal's bands, which is crude at 10²¹ per cm³. Phonon drag and polarons are left out, and whether the crystal can be so doped or so heated isn't calculated.", "The remaining notes are on the crystal's structure and ground state.", "In our tests on thirteen oxides of pentavalent V, the gap in r²SCAN was from 13% narrower than the measured one to 30% wider, and more often wider."], "values": {"net_doping_per_cm3": [1e+18, 1e+19, 1e+20, 1e+21], "seebeck_coefficient_microvolt_per_K": {"300 K": [-492, -296, -122, -32], "600 K": [-583, -386, -197, -62], "900 K": [-637, -439, -247, -88]}, "seebeck_coefficient_with_scattering_by_density_of_states_microvolt_per_K": {"300 K": [-440, -247, -86, -14], "600 K": [-530, -334, -150, -28], "900 K": [-582, -384, -194, -43]}, "seebeck_coefficient_by_axis_microvolt_per_K": {"a": {"300 K": [-492, -297, -123, -33], "600 K": [-584, -387, -198, -64], "900 K": [-639, -441, -248, -90]}, "c": {"300 K": [-491, -296, -122, -30], "600 K": [-582, -384, -196, -59], "900 K": [-635, -437, -244, -85]}}, "conductivity_over_relaxation_time_1e18_per_ohm_m_s": {"300 K": [0.028, 0.28, 2.7, 22], "600 K": [0.026, 0.26, 2.6, 22], "900 K": [0.025, 0.25, 2.4, 21]}, "conductivity_over_relaxation_time_by_axis_1e18_per_ohm_m_s": {"a": {"300 K": [0.026, 0.26, 2.5, 21], "600 K": [0.024, 0.24, 2.4, 20], "900 K": [0.023, 0.23, 2.3, 20]}, "c": {"300 K": [0.032, 0.32, 3.1, 25], "600 K": [0.03, 0.3, 3.0, 24], "900 K": [0.028, 0.28, 2.8, 23]}}, "fermi_level_above_the_conduction_band_bottom_eV": {"300 K": [-0.08, -0.02, 0.07, 0.33], "600 K": [-0.22, -0.1, 0.04, 0.32], "900 K": [-0.38, -0.2, -0.01, 0.3]}, "conductivity_mass_in_electron_masses": {"300 K": [1.0, 1.0, 1.0, 1.3], "600 K": [1.1, 1.1, 1.1, 1.3], "900 K": [1.1, 1.1, 1.2, 1.4]}, "seebeck_mass_in_electron_masses": {"300 K": [0.99, 0.99, 1.0, 1.1], "600 K": [1.0, 1.0, 1.0, 1.1], "900 K": [1.0, 1.0, 1.0, 1.0]}, "highest_power_factor_over_relaxation_time_1e10_W_per_m_K2_s": {"300 K": 4.1, "600 K": 11, "900 K": 19}, "doping_at_that_power_factor_per_cm3": {"300 K": 9e+19, "600 K": 2e+20, "900 K": 4e+20}, "seebeck_coefficient_at_that_power_factor_microvolt_per_K": {"300 K": -132, "600 K": -137, "900 K": -144}, "gap_of_these_bands_eV": 2.89}, "structure": {"cell": {"a": 7.011, "c": 6.143}, "sites": [["Ca", "2a", 0, 0, 0], ["Zr", "2c", 0, 0.5, 0.25], ["V", "2b", 0, 0, 0.5], ["V", "2d", 0, 0.5, 0.75], ["O", "8i", 0.1964, 0, 0.6649], ["O", "8i", 0.3219, 0, 0.0612]], "relaxed_in": "r²SCAN", "starting_structure": "a calculated one from the Materials Project"}, "ground_state": {"method": "r²SCAN", "program": "dft", "energy_above_hull_meV_per_atom": 0, "magnetic_order": "none"}, "notes_on_the_results": {"notes": ["The bands have a gap of 2.89 eV, against a gap of 2.89 eV without spin–orbit coupling.", "Within 0.3 eV of their bottom, the conduction bands have minima at Γ (one valley)."]}, "run_times": {"this_property": ["r²SCAN+SOC single point with band energies, 2 runs (12 atoms, 4×4×4 k-mesh): 14 s (bands at 36 k-points) and 27 s (bands at 77 k-points) on 16 vCPUs (AMD EPYC).", "BoltzTraP2, band interpolation and Boltzmann transport (12 atoms, 24 bands, 89 irreducible k-points): 8 s on 4 vCPUs (AMD EPYC).", "BoltzTraP2, band interpolation and search for valleys (12 atoms, 24 bands, 89 irreducible k-points): 3 s on 4 vCPUs (AMD EPYC).", "Together these used 12 vCPU-minutes."]}}